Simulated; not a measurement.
{"property": "XPS core-level shifts at a defect", "host": "α-Al₂O₃", "formula": "Al2O3", "space_group": "R-3c", "defect": "P on a site of O", "symbol": "P_O(-1)", "charge": -1, "series": ["Core-level shifts of P in α-Al₂O₃", "Core-level shifts of the host's atoms around a guest on a site of O in α-Al₂O₃"], "method": "Every value is calculated by DFT, and not measured, in the plane-wave PAW program VASP 6.6.1. The cell has 190 sites, on a lattice from r²SCAN in our DFT code, with one mean-value k-point, a cutoff of 410 eV and the PAW files Al_GW, O and P_GW. The start is the lowest state of this charge in an earlier search of many sites, shapes and spins, in r²SCAN and HSE06. Its relaxation is in the meta-GGA r²SCAN, as a closed shell. That state's bonds, charges and core levels are used to choose at most three atoms, within 5.5 Å of the defect. On that structure, r²SCAN, the screened hybrid HSE06 and the GGA PBEsol give each one's binding energy as the difference of two total energies (ΔSCF), without and with a whole core hole. Its electron leaves the cell, the valence electrons relax, and the atoms and the other core electrons are held. The hole has no spin, and there is no spin–orbit coupling. Such an energy holds a constant of the PAW file, so only its shift is given, from a reference in the same supercell. Our own code aligns each cell with the perfect one by its far atoms' core levels, and takes out the potential of a charged defect's images, as Kumagai and Oba's point charges (Phys. Rev. B 89, 195205) in the crystal's calculated static permittivity. Bader charges are from critic2, with the smooth valence density summed in the whole density's basins, so they can differ from all-electron ones. The warm-ups start from neutral atoms' density, which in a charged cell draws a harmless warning from VASP's mixer (BRMIX).", "definitions": "A positive shift is to a higher binding energy. It's that between two peaks of one sample, with one Fermi level, in the limit of few defects. A defect that moves the Fermi level also moves all the peaks together, which isn't counted. A charged defect's own potential is counted, with no screening by free carriers or by a nearby defect of the other sign. The initial-state part is from the Kohn–Sham core level in the ground state, and the screening part is the rest, which is negative where the electrons screen the hole better than at the reference. The final state is the one that an SCF with a closed shell reached, and there are no satellites, widths or intensities. Few atoms lie beside a dilute defect, so a shift doesn't show that its peak could be seen. A small v is a vacancy.", "lab_check": "This method missed its lab check, whose mark was a mean miss of 25%. On 36 shifts of a host's atom with one or two known bonds changed, r²SCAN's mean miss was 0.63 eV, or 56% of the measured shifts' mean size (59% in HSE06 and 52% in PBEsol). Of the 34 that were measured at 0.3 eV or more, it gave 33 the right sign and 1 almost no shift, but it gave the smaller shift of Si–H in silicon the wrong sign. All are lines of O, C, Si, Ge or As, so no metal's line was checked, and none was measured at a lone defect in a bulk crystal. They are of the same bond at a surface, at an interface or in a film, where its strain, screening and charge differ. Our shift was too large in 13 of the 14 where our defect was charged (mostly O–H), and too small in 15 of the 22 where it was neutral. On 6 shifts between two forms of a guest, mostly in heavily doped or implanted samples, r²SCAN's mean miss was 2.55 eV (89%), with every sign right. Most of that miss is from two shifts in SiO₂ between forms of opposite charge, which it made about 2.5 times too large.", "known_error": "In our tests in r²SCAN, a cell about twice as large moved 35 shifts at 16 charged defects by a mean 0.02 eV (1.5% of their mean size) and at most 0.08, and 12 shifts at 6 neutral ones by a mean 0.04 eV (6%) and at most 0.15, at a deep defect in silicon. A cutoff of 600 eV with harder PAW files for the light elements moved 20 shifts by a mean 0.01 eV (0.7%). Like atoms' core levels in the perfect cells differ by up to 0.04 eV, and mostly by under 0.01, so a shift of under 0.1 eV means little. Searching 47 defects again, with three times the random moves, found a state that was over 0.1 eV lower at 5 of their 154 stable charges (3%), all in oxides.", "notes": ["In our tests on a few gas molecules, the frozen core of this PAW file for P made P 2p shifts about 8% larger than all-electron ΔSCF's in PySCF.", "In our tests on a few gas molecules, the frozen core of this PAW file for Al put two Al 2p shifts a mean 0.15 eV (12%) off all-electron ΔSCF's in PySCF."], "lines": [{"line": "P 2p", "atom": "P1", "which": "the defect's own P", "neighbours_in_r²SCAN": "4 Al at 2.09 to 2.16 Å", "Bader_charge_in_r²SCAN_e": -2.13, "against": "the line of P_Al(+2) in the same crystal", "shift_eV": {"r²SCAN": -11.24, "HSE06": -11.3, "PBEsol": -10.49}, "agreement_between_methods": "The three methods agree on the sign. They span 0.81 eV, or 7% of their mean size.", "parts_in_r²SCAN_eV": {"initial_state": -11.11, "screening": -0.13}, "alignment_and_images_included_in_r²SCAN_eV": -0.96, "reference_sites_in_r²SCAN": [{"neighbours": "6 O at 1.69 to 1.81 Å", "Bader_charge_e": 3.58}]}, {"line": "Al 2p", "atom": "Al3", "which": "the Al whose bonds the defect changes most, or one of several such, which is on or near a site of its own, 2.1 Å from the nearest part of the defect", "neighbours_in_r²SCAN": "5 O at 1.81 to 2.16 Å and 1 P at 2.09 Å", "Bader_charge_in_r²SCAN_e": 2.44, "against": "the line of Al in the perfect crystal", "shift_eV": {"r²SCAN": -1.57, "HSE06": -1.54, "PBEsol": -1.47}, "agreement_between_methods": "The three methods agree on the sign. They span 0.10 eV, or 7% of their mean size.", "parts_in_r²SCAN_eV": {"initial_state": -1.21, "screening": -0.36}, "alignment_and_images_included_in_r²SCAN_eV": -0.26, "reference_sites_in_r²SCAN": [{"neighbours": "6 O at 1.86 to 1.97 Å", "Bader_charge_e": 2.51}]}, {"line": "O 1s", "atom": "O6", "which": "of the O at and around the defect, the one with the largest initial-state shift, which is on or near a site of its own, 2.8 Å from the nearest part of the defect", "neighbours_in_r²SCAN": "4 Al at 1.79 to 2.16 Å", "Bader_charge_in_r²SCAN_e": -1.67, "against": "the line of O in the perfect crystal", "shift_eV": {"r²SCAN": -1.13, "HSE06": -1.12, "PBEsol": -1.09}, "agreement_between_methods": "The three methods agree on the sign. They span 0.04 eV, or 4% of their mean size.", "parts_in_r²SCAN_eV": {"initial_state": -0.92, "screening": -0.21}, "alignment_and_images_included_in_r²SCAN_eV": -0.26, "reference_sites_in_r²SCAN": [{"neighbours": "4 Al at 1.86 to 1.97 Å", "Bader_charge_e": -1.67}]}], "structure_in_r²SCAN": {"shape": "One P lies on a 4-fold site of O, with 4 Al at 2.09 to 2.16 Å.", "largest_force_eV_per_Å": 0.01, "triplet_above_the_closed_shell_at_this_structure_and_k_point_eV": 4.8, "nearest_and_most_shifted_atoms": {"columns": "atom, x, y and z (Å from the defect's middle), Bader charge (e), and initial-state shift (eV; Al 2p, O 1s and P 2p) from its own site in the perfect crystal, or for one of the defect's own atoms from its reference", "rows": ["P1 0.000 0.000 0.000 -2.13 -11.11", "Al2 0.910 -1.641 -0.915 +2.44 -1.21", "Al3 -1.878 -0.031 0.912 +2.44 -1.21", "Al4 0.747 1.450 1.423 +2.46 -1.08", "Al5 0.883 1.371 -1.423 +2.46 -1.08", "O6 0.067 2.757 0.024 -1.67 -0.92", "O7 2.358 1.433 -0.024 -1.67 -0.92", "O8 -0.958 -1.314 2.277 -1.68 -0.60", "O9 -0.662 -1.484 -2.277 -1.68 -0.60", "O10 -0.918 1.316 2.303 -1.67 -0.84", "O11 1.600 -0.138 -2.304 -1.67 -0.84", "O12 1.769 0.034 2.242 -1.69 -0.55", "O13 -0.856 1.550 -2.242 -1.69 -0.55", "O14 -0.153 -2.894 -0.042 -1.68 -0.45", "O15 -2.436 -1.575 0.040 -1.68 -0.46", "O16 2.548 -1.549 -0.037 -1.68 -0.40"]}, "references": {"P_Al(+2)": "One P lies on a 6-fold site of Al, with 6 O at 1.69 to 1.81 Å."}, "primitive_cell_Å": ["-4.7596 0.0000 0.0000", "2.3798 -4.1219 0.0000", "-2.3798 1.3740 4.3321"], "supercell_matrix": [[-2, -3, -1], [0, 2, -1], [3, 0, -1]], "nearest_image_Å": 12.7}, "run_times": ["r²SCAN relaxation in VASP, with core levels and a triplet's single point, 2 runs (190 atoms): 815 s each on 16 vCPUs (AMD EPYC).", "r²SCAN relaxation of the perfect cell in VASP, with core levels and Bader charges (190 atoms): 284 s on 16 vCPUs (AMD EPYC).", "r²SCAN single point in VASP, and its Bader charges in critic2, 3 runs (190 atoms): 193 to 226 s each on 16 vCPUs (AMD EPYC, Intel Xeon).", "r²SCAN single points without a core hole and with each, in VASP, from a semilocal warm-up, 4 runs (190 atoms): 305 to 464 s each on 16 vCPUs (AMD EPYC, Intel Xeon).", "HSE06 single point without a core hole, in VASP, from a semilocal warm-up, 3 runs (190 atoms): 927 to 979 s each on 16 vCPUs (AMD EPYC, Intel Xeon).", "HSE06 single point with a core hole, in VASP, from a semilocal warm-up, 6 runs (190 atoms): 1,041 to 1,263 s each on 16 vCPUs (AMD EPYC, Intel Xeon).", "PBEsol single points without a core hole and with each, in VASP, from a semilocal warm-up, 4 runs (190 atoms): 157 to 466 s each on 16 vCPUs (AMD EPYC, Intel Xeon).", "PBEsol single point without a core hole, in VASP, from a semilocal warm-up (190 atoms): 63 s on 16 vCPUs (Intel Xeon)."]}